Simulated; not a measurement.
{"formula": "Fe2Al", "space_group": "Pnma", "property": "electric field gradients and quadrupole couplings", "method": {"name": "r²SCAN", "program": "dft", "known_error": "In our tests on 74 crystals, none a known magnet or with a U, 83 quadrupole couplings lay typically 10% from the measured ones, but small ones can be far off, and in four salts with nearly degenerate d orbitals Fe's Mössbauer splittings were mostly 1.6 to 3 times too large."}, "notes": ["The gradients are for atoms at rest. Vzz is the tensor's principal value of largest size. A coupling is the size of eQVzz/h, for the isotope's tabulated quadrupole moment Q (Stone, IAEA, INDC(NDS)-0833, 2021). A site's number counts its element's sites in the structure's order.", "The gradients are those of the magnetic state, whose order, uneven filling of the orbitals or slight distortion can give a site a gradient or an asymmetry that the structure's symmetry forbids. Where it makes a site's atoms differ, the largest is given. An NQR line leaves out the hyperfine field of that order, which would split it.", "The remaining notes are on the crystal's structure and ground state.", "r²SCAN puts the magnetic metals Cr, Fe and Co too low in energy beside many of their compounds, so one that has been made can seem unstable, most of all where that element is among its competing phases.", "r²SCAN can give a metal moments that are too large, or that the real one lacks, and can choose the wrong order."], "caution": "Some of these results are doubtful; see the notes after them.", "values": {"sites": {"Fe1": {"Vzz_1e21_V_per_m2": 3.54, "asymmetry": 0.86}, "Fe2": {"Vzz_1e21_V_per_m2": 3.12, "asymmetry": 0.5}, "Al": {"Vzz_1e21_V_per_m2": -0.85, "asymmetry": 0.35, "Vzz_axis": "at 25° to its shortest bond (to Fe)", "isotope": "27Al", "quadrupole_coupling_size_MHz": 3.0, "highest_NQR_line_MHz": 0.879}}}, "structure": {"cell": {"a": 5.07, "b": 3.962, "c": 7.414}, "sites": [["Fe", "4c", 0.0516, 0.25, 0.2345], ["Fe", "4c", 0.1643, 0.25, 0.9026], ["Al", "4c", 0.1697, 0.25, 0.5732]], "relaxed_in": "r²SCAN", "starting_structure": "a calculated one from the Alexandria database"}, "ground_state": {"method": "r²SCAN", "program": "dft", "energy_above_hull_meV_per_atom": 36, "magnetic_order": "ferromagnetic"}, "notes_on_the_results": {"notes": ["By Löwdin's projections, Al's p orbital along the axis of Vzz holds 0.97 electrons, and the two across it 0.88 each on average. These counts move charge from anions to cations, so they compare only between sites with like neighbours, and to about 0.03 electron. In our tests an imbalance of under 0.2 electron followed the gradient poorly.", "At Fe1 and Fe2, a coarser mesh of k-points may change the gradient by up to a quarter, or by 0.04 × 10²¹ V/m² where it is small.", "Where the asymmetry is near 1, Vzz's sign and axis say little.", "The remaining notes are on the crystal's structure and ground state.", "The crystal lies 36 meV per atom above another structure of this formula, one from Alexandria in space group P-3m1."]}, "run_times": {"this_property": ["r²SCAN single point with electric field gradients, 2 runs (12 atoms, spin-polarised): 29 s (630 k-points) and 44 s (1,188 k-points) on 16 vCPUs (AMD EPYC).", "r²SCAN single point (12 atoms, 630 k-points, spin-polarised): 34 s on 16 vCPUs (AMD EPYC).", "Together these used 29 vCPU-minutes."]}}